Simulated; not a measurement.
{"formula": "Zn4Te3Se", "space_group": "P-43m", "property": "dielectric response", "method": {"name": "r²SCAN perturbation theory for the field, and r²SCAN+rVV10 finite displacements for the vibrations, at 0 K", "program": "dft", "known_error": "In our tests against measurements, in r²SCAN, electronic permittivities of main-group and closed-shell compounds were typically 4% too high (65 crystals), and static ones under 20 were 4% off (85, mostly measured at room temperature)."}, "notes": ["The indices and the reflectance, at normal incidence, hold well below the gap and above the vibrations, and the polarisability is by Clausius and Mossotti's relation.", "Tensors have x along a and y in the plane of a and b, and a Born tensor is that of the atom at its site's listed position, with a row for each direction of the field.", "The listed frequencies are harmonic, at Γ and transverse, with each degenerate set given once. Stability away from Γ wasn't calculated.", "The static permittivity is for a cell that keeps its shape, so it leaves out any part from a piezoelectric strain.", "The values leave out spin–orbit coupling.", "The remaining notes are on the crystal's structure and ground state.", "The gap in r²SCAN+rVV10 is typically 20 to 30% too narrow, by our tests.", "With spin–orbit coupling a gap in r²SCAN+rVV10 is usually too narrow, so it needn't be nearer the real one than the gap without."], "structure": {"cell": {"a": 5.974}, "sites": [["Zn", "4e", 0.2406, 0.2406, 0.2406], ["Te", "3c", 0, 0.5, 0.5], ["Se", "1a", 0, 0, 0]], "relaxed_in": "r²SCAN+rVV10", "starting_structure": "an ordered model of a disordered alloy, made by putting other elements into a structure from the Materials Project or the Crystallography Open Database and relaxing it with the learned potential PET-OMat"}, "values": {"static_permittivity": 10.2, "electronic_permittivity": 7.52, "ionic_permittivity": 2.69, "refractive_index": 2.74, "principal_refractive_indices": [2.742, 2.742, 2.742], "birefringence": 0.0, "reflectance_below_the_gap": 0.217, "electronic_polarisability_Å3_per_formula_unit": 34.9, "static_permittivity_tensor": [[10.2, 0, 0], [0, 10.2, 0], [0, 0, 10.2]], "electronic_permittivity_tensor": [[7.52, 0, 0], [0, 7.52, 0], [0, 0, 7.52]], "born_charges_e": [{"site": "Zn", "mean": 2.02, "tensor": [[2.02, 0.03, 0.03], [0.03, 2.02, 0.03], [0.03, 0.03, 2.02]]}, {"site": "Te", "mean": -1.92, "tensor": [[-1.7, 0, 0], [0, -2.03, 0], [0, 0, -2.03]]}, {"site": "Se", "mean": -2.34}], "infrared_active_frequencies_cm-1": [58, 157, 184, 191], "permittivity_that_each_adds": [0.0, 0.05, 1.41, 1.23], "other_optical_frequencies_cm-1": [58, 182, 184, 188], "highest_polar_longitudinal_frequency_cm-1": 218}, "ground_state": {"method": "r²SCAN+rVV10", "program": "dft", "energy_above_hull_meV_per_atom": 18, "magnetic_order": "none"}, "notes_on_the_results": {"notes": ["Of the 2.69 that the ions add to the mean permittivity, 1.41 comes from the vibration at 184 cm⁻¹ (kinetic energy 62% Zn and 38% Te) and 1.23 from that at 191 cm⁻¹ (54% Se and 43% Zn). The polar vibrations' mean frequency, weighted by what each adds and taken over inverse squares, is 187 cm⁻¹.", "The lowest optical vibration's kinetic energy is 54% Te and 46% Zn, and the highest one's 54% Se and 43% Zn."]}, "run_times": {"this_property": ["r²SCAN+rVV10 finite-difference Γ-point phonons with their ground state (8 atoms, 5×5×5 k-mesh): 26 s on 16 vCPUs (AMD EPYC).", "r²SCAN DFPT permittivity and Born charges with their ground state (8 atoms, 5×5×5 k-mesh, 5×5×5 k-mesh for the density and further k-points of its own for the field's response): 55 s on 4 vCPUs (AMD EPYC).", "Together these used 11 vCPU-minutes."]}}